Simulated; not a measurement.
{"formula": "Mg2ScWO6", "space_group": "P1", "property": "spontaneous polarisation and its reversal", "method": {"name": "r²SCAN+U (U = 3 eV on W), by the Berry phase along a path from a relaxed non-polar structure, at 0 K", "program": "The DFT code, with our own scripts for that structure, the path, the branch and the barrier", "known_error": "In our tests on 22 ferroelectric phases, the polarisation at 0 K was typically 28% from the one measured at finite temperature and usually too high, by half or more in all five with barriers under 5 meV per atom. At worst it was 6.6 times the measured one in SrBi₂Ta₂O₉ and 3.5 times in Sn₂P₂S₆, or 1.9 and 2.3 times other published values, which we took up only after seeing those misses. No measurement tests the barrier or the field."}, "notes": ["The polarisation by this route is the change from the reference, a non-polar structure halfway to the reversed crystal, on the one branch that the Berry phase follows over 10 points of a path from there to the crystal, which are interpolated and not relaxed. It is the charge that this route carries, and one that moves other atoms, or turns whole molecules, can give another size or the opposite sign.", "The components add as vectors along the cell's oblique axes, and so aren't projections.", "The shifts of the crystal's sites run from the reference to the crystal, and are measured from the mean of the O atoms.", "References were sought only in the cell of the crystal's magnetic order. An antipolar order that needs a larger cell wasn't tried, and could lie far lower, even below the crystal.", "The values leave out spin–orbit coupling.", "The remaining notes are on the crystal's structure and ground state.", "The gap in r²SCAN+U may be too narrow, but a U on Mo or W can also open a gap in a crystal that is really a metal.", "The magnetic orders were compared without spin–orbit coupling, which is strong on W, and can change which is lowest.", "r²SCAN+U can choose the wrong magnetic order, or give one to a crystal that really has none.", "A U can give moments to a compound with one d electron that really has none, as it does the metal SrVO₃, and VO₂, whose ions really pair."], "caution": "Some of these results are doubtful; see the notes after them.", "structure": {"cell": {"a": 5.166, "b": 5.197, "c": 5.532, "alpha": 62.14, "beta": 62.84, "gamma": 60.59}, "sites": [["Mg", "1a", 0, 0, 0], ["Mg", "1a", 0.5027, 0.4853, 0.504], ["Sc", "1a", 0.2915, 0.2808, 0.1383], ["W", "1a", 0.7934, 0.7929, 0.6193], ["O", "1a", 0.056, 0.696, 0.818], ["O", "1a", 0.1793, 0.5836, 0.3327], ["O", "1a", 0.4081, 0.0714, 0.8177], ["O", "1a", 0.5933, 0.8849, 0.3381], ["O", "1a", 0.683, 0.4103, 0.8231], ["O", "1a", 0.8912, 0.1808, 0.3277]], "relaxed_in": "r²SCAN+U (U = 3 eV on W)", "starting_structure": "a calculated one from the Alexandria database"}, "values": {"spontaneous_polarisation_μC_per_cm2": null, "switching_barrier_upper_bound_meV_per_atom": 81.3, "polar_well_depth_upper_bound_meV_per_atom": null, "ideal_switching_field_upper_bound_MV_per_cm": null, "polarisation_by_this_route_μC_per_cm2": 77.8, "its_components_along_the_axes_μC_per_cm2": {"a": -18.6, "b": -28.6, "c": 91.4}, "quanta_between_branches_μC_per_cm2": {"a": 75.7, "b": 76.2, "c": 81.1}, "shifts_along_the_polarisation_Å": {"Mg1": 0.2, "Mg2": 1.44, "Sc": 0.29, "W": 0.2, "O1": -0.04, "O2": 0.11, "O3": -0.12, "O4": 0.08, "O5": -0.13, "O6": 0.1}, "reference_band_gap_eV": 1.49, "reference_energy_above_the_crystal_meV_per_atom": null, "reference_structure": {"space_group": "P-1", "cell": {"a": 5.251, "b": 5.265, "c": 5.525, "alpha": 89.23, "beta": 61.86, "gamma": 60.29}, "sites": [["Mg", "2i", 0.4214, 0.2875, 0.8815], ["Sc", "1a", 0, 0, 0], ["W", "1g", 0, 0.5, 0.5], ["O", "2i", 0.1171, 0.2868, 0.7549], ["O", "2i", 0.1567, 0.1259, 0.2339], ["O", "2i", 0.4879, 0.3884, 0.2283]]}}, "ground_state": {"method": "r²SCAN+U", "program": "dft", "energy_above_hull_meV_per_atom": 57, "magnetic_order": "antiferromagnetic"}, "notes_on_the_results": {"notes": ["The polarisation is given as this route's and not as the crystal's, since the crystal nearly has a centre of symmetry but for the order of its elements. The route takes ions to other sites, and the crystal's own distortion may give far less.", "Relaxed with its symmetry held, the reference came out 41.6 meV per atom above the crystal. It is given with its own axes, origin and order of sites.", "The path has a hump, 48% of the way from the crystal to the reference. It may be far smaller or absent on a better path, and another route could be easier. Without the hump, the barrier would be the reference's own height.", "The ideal field, which is too unsure to be given as a value, came out as at most 56.4 MV/cm, from the path's steepest slope of the energy against the polarisation, with the whole crystal turning over at once. Real crystals switch at far lower fields, by moving the walls between domains, if they don't break down first.", "The path has a gap at every point that was calculated.", "With a U this crystal's electrons have several states, which weren't searched again in the reference. That could therefore lie lower, so its energy, the well's depth and the field aren't given as values. Where a reference slides back into the crystal, it is relaxed again from a symmetric filling of the orbitals, which can leave it tens of meV per atom too high.", "The remaining notes are on the crystal's structure and ground state.", "The lowest calculated mixture of competing phases rests on the fitted energy of W, with which that metal's compounds are usually off by 0.1 eV for each of its atoms, and seldom by over 0.3. Alloys and other metal-rich compounds of W are left out in r²SCAN+U, and one of them might lower the mixture."]}, "run_times": {"this_property": ["r²SCAN+U relaxation (20 atoms, 48 k-points, spin-polarised, 16 steps): 39 s on 16 vCPUs (AMD EPYC).", "r²SCAN+U single point (20 atoms, 168 k-points, spin-polarised): 23 s on 16 vCPUs (AMD EPYC).", "r²SCAN+U single point with band energies, 2 runs (20 atoms, 168 k-points, spin-polarised): 25 s (bands at 51 k-points) and 49 s (bands at 155 k-points) on 16 vCPUs (AMD EPYC).", "r²SCAN+U single point with Berry-phase polarisation, 12 runs (20 atoms, 120 k-points, spin-polarised): 18 to 34 s each on 16 vCPUs (AMD EPYC), summing to 5.3 min.", "Together these used 2.0 vCPU-hours."]}}